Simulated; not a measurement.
{"formula": "BaLaCuO3", "space_group": "Cmcm", "property": "band gap", "method": {"name": "HSE06, without phonons or spin–orbit coupling, but for the values that name the coupling", "program": "dft", "known_error": "In our tests on 80 compounds of Cu or Ag, HSE06 missed the measured gap by 0.35 eV on average, and was usually too narrow."}, "notes": ["HSE06's band edges were sought on its k-mesh, at points where the ground state's bands lie at or near their edges, and where its own levels pointed to a narrower gap. So a place that symmetry doesn't fix is usually taken from those bands, and is only rough.", "Coordinates of k are in the reciprocal axes of the conventional cell.", "The remaining notes are on the crystal's structure and ground state.", "r²SCAN binds monovalent Cu in oxides too weakly against divalent Cu and the metal, by about 0.1 eV for each Cu atom in our test against measurement. So it makes Cu₂O unstable against CuO and Cu, though the real one is stable."], "values": {"band_gap_eV": 3.78, "gap_type": "indirect", "valence_top_at": "near k = (0.31, 1, 0)", "conduction_bottom_at": "zone-boundary point k = (0.5, 0.5, 0)", "least_direct_gap_eV": 3.87, "least_direct_gap_at": "zone-boundary point k = (0.5, 0.5, 0)", "band_gap_with_spin_orbit_eV": 3.76}, "structure": {"cell": {"a": 3.969, "b": 13.533, "c": 8.491}, "sites": [["Ba", "4c", 0, 0.3051, 0.25], ["La", "4a", 0, 0, 0], ["Cu", "4c", 0, 0.6123, 0.25], ["O", "4c", 0, 0.9215, 0.25], ["O", "8f", 0, 0.3862, 0.5395]], "relaxed_in": "r²SCAN", "starting_structure": "a calculated one from the Alexandria database"}, "ground_state": {"method": "r²SCAN", "program": "dft", "energy_above_hull_meV_per_atom": 41, "band_gap_eV": 2.62, "magnetic_order": "none"}, "notes_on_the_results": {"notes": ["The gap with spin–orbit coupling is HSE06's, less the 0.02 eV that the coupling takes from the gap in r²SCAN on this structure."]}, "run_times": {"this_property": ["HSE06 single point with band energies (12 atoms, 48 k-points, bands at 2 k-points): 30 s on 16 vCPUs (AMD EPYC).", "r²SCAN+SOC single point with band energies (12 atoms, 48 k-points, with a search for the band edges over many further k-points): 22 s on 16 vCPUs (AMD EPYC).", "Together these used 14 vCPU-minutes.", "Of these, the runs added for a study of the band edges with spin–orbit coupling (methods run: r²SCAN+SOC) used 5.9 vCPU-minutes.", "A calculation may also rest on runs that weren't added for it."]}}